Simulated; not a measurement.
{"formula": "Sr4BiPO", "space_group": "I4mm", "property": "refractive index and optical absorption", "method": {"name": "r²SCAN with spin–orbit coupling, by independent particles, with the shift that would give HSE06's gap without the coupling, and without excitons, local fields or phonons", "program": "dft", "known_error": "In our tests it missed 15 measured gaps of compounds of Tl, Pb or Bi by 0.4 eV on average, mostly too low, and eight refractive indices were 4% too high."}, "notes": ["Each transition is smeared by 0.1 eV, which limits how well an onset is placed.", "The remaining notes are on the crystal's structure and ground state.", "Without spin–orbit coupling, the gap in r²SCAN+rVV10 of a compound of Pb, Bi or Po can be far wider than the real one, as it is in PbTe and Bi₂Te₃.", "With spin–orbit coupling a gap in r²SCAN+rVV10 is usually too narrow, so it needn't be nearer the real one than the gap without."], "caution": "Some of these results are doubtful; see the notes after them.", "values": {"refractive_index_at_long_wavelengths": 2.7, "electronic_permittivity": 7.28, "refractive_index_at_589_nm": 3.12, "refractive_index_at_589_nm_by_polarisation": {"across c": 3.13, "along c": 3.12}, "birefringence_at_long_wavelengths": 0.079, "birefringence_at_589_nm": 0.01, "abbe_number": null, "onset_of_direct_absorption_at_1_per_μm_eV": 1.36, "onset_above_band_gap_eV": 0.1, "onset_of_direct_absorption_at_10_per_μm_eV": 2.35, "direct_absorption_at_589_nm_per_μm": 7.7, "efficiency_of_an_ideal_solar_cell_0.5_μm_thick_by_direct_absorption_percent": 29.2}, "structure": {"cell": {"a": 4.863, "c": 17.161}, "sites": [["Sr", "2a", 0, 0, 0], ["Sr", "2a", 0, 0, 0.3554], ["Sr", "4b", 0, 0.5, 0.1578], ["Bi", "2a", 0, 0, 0.8043], ["P", "2a", 0, 0, 0.5336], ["O", "2a", 0, 0, 0.142]], "relaxed_in": "r²SCAN+rVV10", "starting_structure": "a calculated one from the Alexandria database"}, "ground_state": {"method": "r²SCAN+rVV10", "program": "dft", "energy_above_hull_meV_per_atom": 3, "magnetic_order": "none"}, "notes_on_the_results": {"notes": ["Every transition is moved up by 0.24 eV, which without the coupling would make the least direct gap 1.71 eV, as in HSE06. The coupling narrows r²SCAN's least direct gap by 0.41 eV, to 1.05 eV, which the shift makes 1.29 eV. It narrows r²SCAN's band gap by 0.41 eV, and the same change turns the 1.67 eV in HSE06 into 1.26 eV.", "Some polarisation reaches 1 per μm at 1.33 eV, and at 2.06 eV all of them do, a spread of 0.74 eV. By axis, it is first reached at 1.33 eV across c and 2.06 eV along c.", "Up to 8 eV, the mean ε₂, smoothed, has a peak of 10 at 3.8 eV.", "Light of 589 nm lies above the direct gap, so the index there is the real part of a complex one, which we haven't tested and which can change fast with the wavelength. The mean index rises by 0.1729 from 656 to 486 nm, for an Abbe number of 12.3, which doesn't count, since the crystal absorbs at or near those wavelengths.", "Sunlight (AM1.5G) offers 37.1 mA/cm² above the band gap of 1.26 eV, of which a film 500 nm thick on a mirror, with no reflection at its front, absorbs 32.9. With only the radiative loss of a perfect absorber with that gap, a film's efficiency would be 29.2%.", "Without the coupling, by the same functional and shift, absorption would reach 1 per μm at 1.71 eV, which is 0.04 eV above its band gap of 1.67 eV; the spread between polarisations would be 0.62 eV; at 589 nm the absorption would be 5.4 per μm and the index 3.14; a film's efficiency would be 27.2%."]}, "run_times": {"this_property": ["r²SCAN single point, 2 runs (7 atoms): 7 s (75 k-points) and 12 s (243 k-points) on 4 vCPUs (AMD EPYC).", "r²SCAN single point with band energies, 6 runs (7 atoms, 75 k-points): from 8 s (bands at 6 k-points) to 16 s (bands at 50 k-points) on 4 vCPUs (AMD EPYC), summing to 59 s.", "HSE06 single point (7 atoms, 72 k-points): 12 s on 16 vCPUs (AMD EPYC).", "r²SCAN+SOC single point with band energies (7 atoms, 75 k-points, with a search for the band edges over many further k-points): 11 s on 16 vCPUs (AMD EPYC).", "r²SCAN+SOC single point with independent-particle optics (7 atoms, 72 k-points, 9,000-point k-mesh for the optics, 114 empty bands): 13 min on 32 vCPUs (AMD EPYC).", "r²SCAN single point with independent-particle optics (7 atoms, 72 k-points, 9,000-point k-mesh for the optics, 57 empty bands): 3.1 min on 16 vCPUs (AMD EPYC).", "r²SCAN single point with independent-particle optics (7 atoms, 100 k-points, 57 empty bands): 2.0 min on 4 vCPUs (AMD EPYC).", "Together these used 8.0 vCPU-hours."]}}